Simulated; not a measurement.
{"formula": "CoZrF6", "space_group": "R-3m", "property": "magnetic ground state among collinear orders", "method": {"name": "r²SCAN+U (U = 2.3 eV on Co)", "program": "dft", "known_error": "On oxides and halides with a U in our tests, it told rightly whether a magnet has a net moment or is an antiferromagnet in 158 of 184, missed measured ordered moments by 0.3 μB on average, and gave an order to 10 of 11 that really have none. Its competing phases and elements may have used one too. Put on one zero, their energies agreed within 0.13 meV per atom in nine of ten, but about one magnetic run in fifty ended in another state."}, "notes": ["The moments are spins alone, and a site's is that within a sphere whose radius is about 0.4 of its atom's shortest bond.", "In our tests on five chlorides and bromides, the gap in r²SCAN with a U was up to 1.5 eV too narrow. We have tested no fluoride, whose gap may be several eV too narrow.", "With a U, an order of the d orbitals can distort a crystal far more than it really does."], "caution": "Some of these results are doubtful; see the notes after them.", "structure": {"cell": {"a": 5.749, "c": 13.852}, "sites": [["Co", "3a", 0, 0, 0], ["Zr", "3b", 0, 0, 0.5], ["F", "18h", 0.165, 0.835, 0.5838]], "relaxed_in": "r²SCAN+U (U = 2.3 eV on Co)", "starting_structure": "a measured one from the Crystallography Open Database"}, "values": {"magnetic_order": "antiferromagnetic", "kind_of_order_is_decided_in_this_method": true, "net_moment_μB_per_formula_unit": 0.0, "site_moments_μB": {"Co": [2.66, -2.66]}, "list_of_orders": [{"order": "the ground state's order (spins opposed in 1/3 of the Co–Co pairs at 5.69 Å)", "energy_meV_per_magnetic_atom": -1.3}, {"order": "spins opposed in all of the Co–Co pairs at 5.69 Å", "energy_meV_per_magnetic_atom": -1.3}, {"order": "spins opposed in 2/3 of the Co–Co pairs at 5.69 Å", "energy_meV_per_magnetic_atom": -0.1}, {"order": "parallel spins", "energy_meV_per_magnetic_atom": 0}]}, "ground_state": {"method": "r²SCAN+U", "program": "dft", "energy_above_hull_meV_per_atom": 23}, "notes_on_the_results": {"notes": ["By their coarse meshes of k-points, the list's energies can be several meV off.", "The crystal's relaxation began in space group Fm-3m with 8 atoms in the primitive cell, and didn't keep that symmetry.", "Spins are opposed in 1/3 of the Co–Co pairs at 5.69 Å and in 2/3 at 5.75 Å. The spins form alternating (0 1 −1) layers, 4.7 Å apart. In the usual cubic axes of the undistorted crystal, they are (111) layers.", "This is the lowest state found from five collinear starts. The list's distances and energies, per Co, are from rougher runs with fewer k-points, on the structure relaxed from parallel spins. With the full k-points, and relaxed only where that promised a gain, this state lies 1.3 meV per Co below parallel spins. Relaxing this order promised next to no gain, so its structure is the one to which the parallel start relaxed. The list leaves out the state without moments, which lies at +3007.", "The electrons with a U may settle in several states, and this is the lowest that a search found in this cell. The orbitals with a U have less symmetry than the starting structure, and the atoms were free to follow. A run that starts from free atoms' orbitals, with high parallel spins, ends instead in a metal. Before DFT's relaxation, which may have begun from a structure that a learned potential had relaxed, that lies 158 meV per atom above the lowest state that a search of the orbitals finds."]}}